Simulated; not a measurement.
{"formula": "SrY5Bi6", "space_group": "C2/m", "property": "electric field gradients and quadrupole couplings", "method": {"name": "r²SCAN+rVV10", "program": "dft", "known_error": "In our tests on 74 crystals, 83 quadrupole couplings of various elements lay typically 10% from the measured ones, and within 25% four times in five, though small ones can be far off."}, "notes": ["The gradients are for atoms at rest. Vzz is the tensor's principal value of largest size. A coupling is the size of eQVzz/h, for the isotope's tabulated quadrupole moment Q (Stone, IAEA, INDC(NDS)-0833, 2021, and for Bi arXiv:2503.19488). A site's number counts its element's sites in the structure's order. The gradients are calculated with harder PAW data than usual, which can change the gradients at elements other than Bi by about a tenth.", "Spin–orbit coupling is left out, which can move the gradients at and beside Bi. In our tests it moved some heavy elements' by next to nothing, and Bi's in Bi₂Se₃ by over half."], "caution": "Some of these results are doubtful; see the notes after them.", "values": {"sites": {"Sr": {"Vzz_1e21_V_per_m2": 0.15, "asymmetry": 0.2, "isotope": "87Sr", "quadrupole_coupling_size_MHz": 1.07, "highest_NQR_line_MHz": 0.178}, "Y1": {"Vzz_1e21_V_per_m2": -2.77, "asymmetry": 0.08}, "Y2": {"Vzz_1e21_V_per_m2": 0.12, "asymmetry": 0.01}, "Y3": {"Vzz_1e21_V_per_m2": 1.54, "asymmetry": 0.08}, "Bi1": {"Vzz_1e21_V_per_m2": -6.64, "asymmetry": 0.18, "Vzz_axis": "along its bonds to Sr and Y", "isotope": "209Bi", "quadrupole_coupling_size_MHz": 67.7, "highest_NQR_line_MHz": 11.3}, "Bi2": {"Vzz_1e21_V_per_m2": -6.08, "asymmetry": 0.25, "Vzz_axis": "along its bonds to Sr and Y", "isotope": "209Bi", "quadrupole_coupling_size_MHz": 62.1, "highest_NQR_line_MHz": 10.3}}}, "structure": {"cell": {"a": 7.792, "b": 13.507, "c": 7.799, "beta": 109.57}, "sites": [["Sr", "2a", 0, 0, 0], ["Y", "2d", 0, 0.5, 0.5], ["Y", "4g", 0, 0.3319, 0], ["Y", "4h", 0, 0.1624, 0.5], ["Bi", "4i", 0.2598, 0, 0.7467], ["Bi", "8j", 0.2419, 0.328, 0.7429]], "relaxed_in": "r²SCAN+rVV10", "starting_structure": "a calculated one from the Alexandria database"}, "ground_state": {"method": "r²SCAN+rVV10", "program": "dft", "energy_above_hull_meV_per_atom": 25, "magnetic_order": "none"}, "notes_on_the_results": {"notes": ["At Bi1, a coarser mesh of k-points changes the gradient by 10%.", "At Bi2, a coarser mesh of k-points changes the gradient by 11%.", "By Löwdin's projections, Bi1's p orbital along the axis of Vzz holds 1.33 electrons, and the two across it 1.31 each on average; Bi2's p orbital along the axis of Vzz holds 1.32 electrons, and the two across it 1.31 each on average. These counts move charge from anions to cations, so they compare only between sites with like neighbours, and to about 0.03 electron. In our tests an imbalance of under 0.2 electron followed the gradient poorly.", "At Sr, Y1, Y2 and Y3, a coarser mesh of k-points may change the gradient by up to a quarter, or by 0.04 × 10²¹ V/m² where it is small."]}, "run_times": {"this_property": ["r²SCAN+rVV10 single point with electric field gradients, 2 runs (12 atoms, 800 eV cutoff): 47 s (294 k-points) and 70 s (8×8×8 k-mesh) on 16 vCPUs (AMD EPYC).", "r²SCAN+rVV10 single point (12 atoms, 294 k-points): 23 s on 16 vCPUs (AMD EPYC).", "Together these used 37 vCPU-minutes."]}}